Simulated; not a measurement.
{"formula": "Dy(IO3)3·2H2O", "space_group": "P-1", "property": "relaxed structure and formation energy", "method": {"name": "r²SCAN+rVV10", "program": "our DFT code", "known_error": "On layered crystals in our tests, it missed measured formation enthalpies by 0.08 eV per atom and volumes by 1.9% on average. Its competing phases and elements may have used any of our builds. Put on one zero, their energies agreed within 0.13 meV per atom in nine of ten, but about one magnetic run in fifty ended in another state."}, "notes": ["The values with spin–orbit coupling rest on a further run, with no atom moved. All the others leave it out.", "The hull is built from a list of measured and predicted phases of these elements, in the same method. Most of those were relaxed by a learned potential and then loosely by DFT, which in a few left the potential's cell as it was.", "The formation energy leaves out zero-point energy, which matters with so much hydrogen.", "A label such as H1 counts that element's sites, in the structure's order.", "Dy is calculated as trivalent, with its 4f electrons held in the core, so their moment and levels are left out. Its PAW file is pslibrary's, regenerated with an added f projector that was set by agreement with VASP.", "Holding 4f in the core leaves false steps in formation energy from one lanthanide to the next. In our tests against measurement, and relative to La₂O₃, the sesquioxides in plain r²SCAN are bound too weakly by 0.4 eV for each Pr, 0.25 for Nd and 0.1 for Sm, and too strongly by up to 0.1 for Tb to Er and 0.2 for Tm. Gd's and Lu's, with 4f in the valence, are 0.15 and 0.2 too weak on that scale. The steps are smaller in alloys. The energy above the hull mostly cancels these steps. A frozen 4f shell overstates the lanthanides' contraction. In our r²SCAN tests against measured cells, insulators' volumes were typically 2% too large with Pr or Nd and 1 to 2% too small with Dy to Tm, against 0.5% too large with Y, La or Lu.", "The gap in r²SCAN+rVV10 is usually too narrow, but the 4f levels that are left out, above all Pr's and Tb's, can really lie inside a wide gap, and make the real one narrower still.", "Its values with spin–orbit coupling are our DFT code's without it, plus the changes that VASP finds in r²SCAN, since our DFT code can't add it with our PAW files that hold 4f electrons in the core."], "values": {"formation_energy_eV_per_atom": -1.119, "energy_above_hull_meV_per_atom": 0, "band_gap_eV": 4.12, "gap_is_direct": true, "least_direct_gap_eV": 4.12, "density_g_per_cm3": 5.16, "volume_Å3_per_atom": 12.25, "magnetic_order_without_4f_moments": "none", "formation_energy_with_spin_orbit_eV_per_atom": -1.11, "band_gap_with_spin_orbit_eV": 4.08, "least_direct_gap_with_spin_orbit_eV": 4.08, "dimensions_of_bonding": 2, "is_polar": false, "nearest_neighbours_Å": {"H–O": 0.97, "I–O": 1.8, "Dy–O": 2.33}, "neighbours": {"Dy": "8 O at 2.33 to 2.40 Å", "H1, H2 and H4": "1 O at 0.98 Å, facing 1 O at 1.75 to 1.84 Å (O–H···O 159 to 172°)", "H3": "1 O at 0.97 Å, facing 1 O at 2.23 Å (O–H···O 162°)", "I1, I2 and I3": "3 O at 1.80 to 1.83 Å [IO₃ trigonal pyramid]", "O1, O2, O3, O4, O6, O8 and O11": "1 I at 1.82 to 1.83 Å and 1 Dy at 2.33 to 2.40 Å", "O5": "2 H at 0.97 and 0.98 Å (106° apart) and 1 Dy at 2.37 Å", "O7": "2 H at 0.98 Å (105° apart)", "O9": "1 I at 1.83 Å", "O10": "1 H at 1.75 Å (bonded to another atom) and 1 I at 1.80 Å"}, "lowest_mixture_of_other_formulas": [{"formula": "DyI3O9", "space_group": "P2_1/c", "share_of_atoms": 0.684, "formation_energy_eV_per_atom": -1.136, "structure_is_from": "the Materials Project"}, {"formula": "H2O", "space_group": "R-3", "share_of_atoms": 0.316, "formation_energy_eV_per_atom": -1.067, "structure_is_from": "the Materials Project"}], "energy_above_that_mixture_meV_per_atom": -4}, "measured": ["Measured at an unlisted temperature: a = 7.160 Å, b = 7.429 Å, c = 10.644 Å, α = 95.16°, β = 104.86° and γ = 110.08° (Chai et al., Acta Crystallographica E, 2009; COD 2222569). The relaxed volume is 7.6% smaller. In the measured cell, the relaxed fractional coordinates put every atom but H within 0.13 Å of its measured place, and every H within 0.88 Å. A measured place of H is often rough, above all where it was found with X-rays, which hardly see H and put it too near the atom that it is bonded to.", "Measured: volume 13.26 Å³/atom (293 K, diffraction)."], "structure": {"cell": {"a": 6.974, "b": 7.093, "c": 10.473, "alpha": 94.04, "beta": 104.65, "gamma": 109.48}, "sites": [["Dy", "2i", 0.1129, 0.4135, 0.2889], ["H", "2i", 0.1208, 0.2566, 0.9011], ["H", "2i", 0.1958, 0.0733, 0.893], ["H", "2i", 0.18, 0.0234, 0.3133], ["H", "2i", 0.2907, 0.0903, 0.2031], ["I", "2i", 0.2804, 0.7276, 0.0373], ["I", "2i", 0.2793, 0.3542, 0.6677], ["I", "2i", 0.3117, 0.8506, 0.5708], ["O", "2i", 0.0851, 0.63, 0.128], ["O", "2i", 0.0909, 0.8574, 0.6308], ["O", "2i", 0.1039, 0.8067, 0.9115], ["O", "2i", 0.1492, 0.7387, 0.3979], ["O", "2i", 0.227, 0.136, 0.267], ["O", "2i", 0.2242, 0.5597, 0.7488], ["O", "2i", 0.2419, 0.2204, 0.8945], ["O", "2i", 0.2886, 0.4667, 0.5166], ["O", "2i", 0.3935, 0.1134, 0.5425], ["O", "2i", 0.4394, 0.9716, 0.1402], ["O", "2i", 0.4368, 0.5487, 0.2435]], "relaxed_in": "r²SCAN+rVV10", "before_relaxation": {"source": "a calculated one from the Materials Project", "space_group": "P-1", "cell": {"a": 7.133, "b": 7.562, "c": 10.85, "alpha": 94.09, "beta": 106.02, "gamma": 108.29}, "sites": [["Dy", "2i", 0.0981, 0.4174, 0.2874], ["H", "2i", 0.1351, 0.2566, 0.8887], ["H", "2i", 0.1914, 0.0721, 0.8767], ["H", "2i", 0.2395, 0.1051, 0.3606], ["H", "2i", 0.2697, 0.0937, 0.2199], ["I", "2i", 0.2629, 0.7284, 0.0518], ["I", "2i", 0.2902, 0.3628, 0.663], ["I", "2i", 0.3034, 0.841, 0.5622], ["O", "2i", 0.0579, 0.621, 0.1257], ["O", "2i", 0.0953, 0.8328, 0.6312], ["O", "2i", 0.099, 0.7904, 0.9105], ["O", "2i", 0.1377, 0.719, 0.3965], ["O", "2i", 0.2311, 0.1664, 0.2827], ["O", "2i", 0.2406, 0.5549, 0.7476], ["O", "2i", 0.246, 0.2094, 0.8792], ["O", "2i", 0.2884, 0.4656, 0.5139], ["O", "2i", 0.3552, 0.0837, 0.5268], ["O", "2i", 0.3926, 0.9603, 0.1526], ["O", "2i", 0.4263, 0.5625, 0.2556]]}}, "notes_on_the_results": {"notes": ["DFT reaches this structure both by itself and after a learned potential has taken the relaxation's first steps. No distortion of lower symmetry was looked for, except any that an order of spins or orbitals brings, so the crystal may be unstable against one.", "Through its 8 O, Dy shares corners with 7 I. Through their 3 O, I1 and I3 each share corners with 2 Dy. Through its 3 O, I2 shares corners with 3 Dy.", "The strongest bonds, judged by their lengths, form layers and separate H₂O groups, and the shortest contact between those is H–O at 1.75 Å. That joins two of one kind of part, and not parts of different kinds. Between atoms other than H it is I–O at 2.53 Å.", "The formation energy is relative to hcp Dy (taken without spin, though weak 5d moments would lower that metal by about 20 meV per atom in r²SCAN with 4f frozen), H₂ molecules, solid I₂ and O₂ molecules.", "No moments survive from a start with parallel spins.", "The band gap is direct, at the zone-boundary point k = (0.5, 0, 0). The valence bands are as high at a point near k = (0.57, −0.24, 0), to within 0.01 eV. Here k is in the reciprocal axes of the conventional cell.", "In VASP's r²SCAN, the gap with spin–orbit coupling is 4.07 eV, against 4.12 eV without it."]}, "run_times": {"relaxation_and_ground_state": ["The learned potential PET-OMat, first guess at the structure, which DFT may not use (38 atoms): 21 s on 4 vCPUs (AMD EPYC).", "Our DFT code, r²SCAN+rVV10 single point, 2 runs (38 atoms, 18 k-points, spin-polarised): 15 to 17 s each on 16 vCPUs (AMD EPYC).", "Our DFT code, r²SCAN+rVV10 relaxation, 5 runs (38 atoms): from 18 s (24 k-points, 4 steps) to 48 s (90 k-points, 2 steps) on 16 vCPUs (AMD EPYC), summing to 2.7 min.", "Our DFT code, r²SCAN+rVV10 single point with band energies, 3 runs (38 atoms, 24 k-points): from 17 s (bands at 25 k-points) to 31 s (bands at 92 k-points) on 16 vCPUs (AMD EPYC), summing to 65 s."]}}